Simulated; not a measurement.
{"material": "amorphous Ge₄₇Se₂₈Te₂₅", "nominal_atomic_percent": {"Ge": 47.0, "Se": 28.0, "Te": 25.0}, "how_its_cells_were_made": "A learned potential (a NEP) cooled 6 melts of about 100 atoms (starting temperature 1200 K) at 0.7 K/ps, under 0.3 GPa, and another, PET-MAD, annealed them. VASP, in r²SCAN+rVV10 without spin, then relaxed each glass's atoms and volume at 0 K. The melts were cooled under a load, which was chosen to bring six trial glasses near their measured densities. So fast a quench leaves more disorder than a real glass has, and the composition may really crystallise or unmix.", "cells": 6, "density": {"method": "The volume that VASP's r²SCAN+rVV10 gave after the learned potential's quench.", "known_error": "It was about 4% under the measured density in 32 chalcogenide glasses and films.", "g_per_cm3": 5.16}, "thermal_conductivity": {"method": "Calculated by the harmonic theory of Allen and Feldman, in r²SCAN+rVV10 without spin, by our plane-wave PAW DFT code. That relaxed each cell's atoms again at its volume, to 0.003 eV/Å, and found its force constants by perturbation theory, at 300 eV and Γ. They were interpolated to 4×4×4 wavevectors, with the long-ranged forces of the Born charges. Those forces are left out in cells 1, 2 and 4, where the filled and empty levels at that k-point, which may be a defect's, lie within 0.5 eV, and the levels there are smeared by 0.05 eV. A mode's diffusivity sums its couplings to the others by the heat flux, and we gave that sum's delta function a Gaussian's standard deviation of 0.36 to 0.38 meV, which is four spacings of the lower half of the modes. The modes have Bose–Einstein statistics, and the structure is frozen at every temperature. Anharmonicity, the long free paths of sound waves, any electrons' heat and a film's interfaces are left out.", "known_error": "It usually reads low, and it failed its check on changes. For about 35 chalcogenide glasses and films at room temperature, it gave a median of about 0.75 of the measured value, and 0.6 to 1.15 for eight in ten. Most bulk selenides read about 0.7, as did Ge₂Sb₂Te₅, the best-measured film, while one laboratory's films and two Te-rich glasses mostly read high. It followed the changes among bulk Ge–Ga–Se glasses, but among like tellurides it did worse than assuming none. Other temperatures are unchecked, and many such glasses soften or crystallise below 600 K.", "numerical_tests": "In tests on about ten chalcogenide cells, another k-point moved the value at 300 K by up to 4%, and the recommended 500 eV by about 1% at most. Leaving out the Born charges' forces lowered it by 2 to 6%. VASP's force constants, with our own sum, gave 7% more in one cell. Twice the atoms moved GeSe₂'s by −1 ± 3%.", "at_300_k_w_per_m_k": 0.182, "its_standard_error_over_the_cells": 0.003, "by_cell_at_300_k_w_per_m_k": {"1": 0.195, "2": 0.181, "3": 0.175, "4": 0.182, "5": 0.177, "6": 0.179}, "thermal_diffusivity_at_300_k_mm2_per_s": 0.129, "by_temperature_w_per_m_k": {"100 K": 0.165, "150 K": 0.174, "200 K": 0.178, "250 K": 0.18, "300 K": 0.182, "400 K": 0.183, "500 K": 0.183, "600 K": 0.184}}, "minimum_thermal_conductivity": {"method": "Cahill and Pohl's formula, for comparison, with the speeds of sound from Voigt's averages of VASP's r²SCAN+rVV10 elastic constants. For those a learned potential proposed how the ions follow a strain.", "known_error": "It reads high. For about 35 chalcogenides, the value at 300 K was a median 1.3 times the measured one, and 1.1 to 2.1 for eight in ten. Such cells' Young's moduli average about 14% under the measured ones, so the speeds are probably a little low.", "longitudinal_and_transverse_speeds_km_per_s": [2.67, 1.48], "at_300_k_w_per_m_k": 0.33, "at_high_temperature_w_per_m_k": 0.34}, "thermodynamics": {"method": "Our harmonic sums over the same r²SCAN+rVV10 modes of our DFT code, at constant volume.", "known_error": "They weren't checked against measurements. They leave out anharmonicity, expansion, the glass transition and the configurational entropy.", "heat_capacity_j_per_g_k": {"100 K": 0.211, "150 K": 0.244, "200 K": 0.26, "250 K": 0.267, "300 K": 0.272, "400 K": 0.277, "500 K": 0.279, "600 K": 0.28}, "vibrational_entropy_at_300_k_j_per_k_and_mole_of_atoms": 42.8, "zero_point_energy_mev_per_atom": 23.6}, "vibrations": {"method": "Our sums over the same harmonic r²SCAN+rVV10 modes and Allen–Feldman diffusivities of our DFT code, with the cells pooled. A participation ratio is 1 where all atoms share a mode's energy equally.", "known_error": "They weren't checked against measurements. In four cells of various glasses, VASP's wavenumbers agreed within about 5 cm⁻¹ (root mean square). So small a cell describes the lowest band poorly, and overstates a localised mode's participation ratio.", "columns": ["per cent of the modes", "their mean diffusivity in mm²/s", "per cent of the conductivity at 300 K", "their mean participation ratio at Γ", "per cent of the infrared intensity at Γ, by the Born charges of cells 3, 5 and 6"], "by_wavenumber_per_cm": {"0 to 20": [1.5, 0.635, 7.7, 0.34, 0.3], "20 to 40": [7.8, 0.333, 20.7, 0.47, 1.8], "40 to 60": [12.2, 0.238, 23.3, 0.47, 3.9], "60 to 80": [13.1, 0.177, 18.4, 0.49, 5.5], "80 to 100": [11.0, 0.127, 11.1, 0.44, 6.1], "100 to 120": [7.1, 0.085, 4.8, 0.34, 7.6], "120 to 140": [6.1, 0.057, 2.7, 0.25, 8.2], "140 to 160": [7.4, 0.055, 3.2, 0.21, 14.0], "160 to 180": [7.3, 0.052, 2.9, 0.23, 11.7], "180 to 200": [7.2, 0.044, 2.4, 0.19, 11.2], "200 to 220": [6.3, 0.033, 1.5, 0.16, 10.8], "220 to 240": [4.9, 0.023, 0.8, 0.12, 6.5], "240 to 260": [3.3, 0.013, 0.3, 0.08, 4.3], "260 to 280": [2.9, 0.008, 0.2, 0.06, 5.2], "280 to 300": [1.6, 0.004, 0.0, 0.04, 2.4], "300 to 320": [0.2, 0.002, 0.0, 0.03, 0.5]}}, "dielectric_response": {"method": "Perturbation theory in r²SCAN+rVV10 by our DFT code, on one shifted k-point, with the ions' part from the harmonic modes at Γ. One soft mode can dominate that part in a cell, so these are medians over cells 3, 5 and 6.", "known_error": "These weren't checked against measurements, and defect levels in a quenched cell's gap can inflate them. In 99 chalcogenide cells the electronic constant was a median 6% above that of a method in VASP, and the static one 9%. In cells 3, 5 and 6, the program warned that the k-points may be too few for this response.", "electronic_dielectric_constant": 14.3, "static_dielectric_constant": 25.8, "mean_born_charges_e": {"Ge": 2.19, "Se": -2.11, "Te": -1.76}}, "run_times": ["r²SCAN+rVV10 relaxation, perturbation theory and Allen–Feldman sums in our DFT code, 3 runs (100 atoms): 1,032 to 1,057 s each on 16 vCPUs (AMD EPYC).", "r²SCAN+rVV10 relaxation, perturbation theory with a field and Allen–Feldman sums in our DFT code, 3 runs (100 atoms): 804 to 1,065 s each on 16 vCPUs (AMD EPYC)."]}